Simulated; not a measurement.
{"formula": "Cu2Al2Te3S", "space_group": "C2", "property": "point defect", "of": {"defect": "S vacancy"}, "method": {"name": "r²SCAN+rVV10 supercell at one k-point, searched from several starting structures in PBEsol, corrected for its size, and set against HSE06's band edges", "program": "VASP 6.6.1, with our DFT code for the band edges and the permittivity, and pydefect 0.10.1 for the correction", "known_error": "Seven anion vacancies' levels were 0.6 eV from measured ones on average; formation energies were 0.5 eV off for Schottky and Frenkel pairs, nearly all in halides, and a like calculation of neutral oxygen vacancies was 0.8 eV off."}, "notes": ["Charges from +2 to −4 were calculated, in a supercell of 48 atoms whose images lie 10.9 Å apart. There, at one mean-value k-point, away from Γ, VASP relaxed 20 defect structures with PBEsol, and then, with r²SCAN+rVV10, the best at each charge that the defect held. A relaxation stops, often at its first step in the second functional, once it is predicted to gain under 4 meV more in the first or 8 meV in the second, and that gain is counted. One that runs out of steps may have up to 50 meV left. The size correction (after Kumagai and Oba) uses a static permittivity of 9.6 to 10.1 by axis.", "The remaining notes are on the crystal's structure and ground state.", "r²SCAN+rVV10 puts Cu's and Ag's filled d levels too high, so such a compound's gap is typically 0.6 to 1.1 eV too narrow, and can close."], "caution": "Some of these results are doubtful; see the notes after them.", "values": {"host_band_gap_eV": 2.06, "stable_charges": [0, -1, -2], "transition_levels": [{"charges": "0/-1", "above_valence_band_eV": 1.4, "below_conduction_band_eV": 0.66}, {"charges": "-1/-2", "above_valence_band_eV": 1.77, "below_conduction_band_eV": 0.29}], "formation_energy_with_fermi_level_at_valence_band_top_eV": {"0": 2.02, "-1": 3.42, "-2": 5.2, "-3": 7.93}, "formation_energy_with_fermi_level_in_mid_gap_eV": 2.02, "growth_for_these_energies": {"favours_the_defect": "most", "chemical_potentials_from_elements_at_0_K_eV": {"S": -1.34}, "in_equilibrium_with": ["the phases into which the crystal would decompose, in its place", "elemental Cu", "solid Cu₇Te₄ from OQMD", "solid CuAl₅S₈ from the Materials Project", "solid CuAlTe₂ from the Materials Project"]}, "unpaired_electrons": {"0": 0, "-1": 1, "-2": 0}, "capture_of_a_carrier": {"charge_before": -1, "captures": "hole", "zero_phonon_line_eV": 1.4, "relaxation_energy_eV": 0.16, "mean_phonon_energy_meV": 20, "huang_rhys_factor": 7.6, "classical_barrier_to_nonradiative_capture_eV": 2.5, "emission_peak_if_radiative_eV": 1.25, "emission_width_at_300_K_eV": 0.22}}, "structure": {"cell": {"a": 12.879, "b": 5.823, "c": 5.836, "beta": 116.21}, "sites": [["Cu", "4c", 0.1137, 0, 0.8369], ["Al", "4c", 0.1178, 0.4522, 0.387], ["Te", "2a", 0, 0.7277, 0], ["Te", "4c", 0.2496, 0.7212, 0.7611], ["S", "2b", 0, 0.229, 0.5]], "relaxed_in": "r²SCAN+rVV10", "starting_structure": "a calculated one from the Open Quantum Materials Database"}, "ground_state": {"method": "r²SCAN+rVV10", "program": "our DFT code", "energy_above_hull_meV_per_atom": 33, "magnetic_order": "none"}, "notes_on_the_results": {"notes": ["Aligned by the mean electrostatic potential, HSE06's valence-band top lies 0.55 eV below r²SCAN+rVV10's, and its conduction-band bottom 0.09 eV above r²SCAN+rVV10's, whose gap is 1.42 eV with the supercell's settings. These values leave out spin–orbit coupling, which narrows the ground state's gap by 0.07 eV. Unless it is said below, a deep level stays put while those edges move, so its depth changes by that edge's shift.", "At a charge of 0, its 2 nearest Cu (at first 2.29 Å away) move about 0.8 Å inwards, and its 2 nearest Al (at first 2.30 Å away) move about 0.4 Å inwards. At a charge of −1, with one unpaired electron and 65% of the atoms' spin on two Cu, two Al and two Te, its 2 nearest Cu (at first 2.29 Å away) move about 0.9 Å inwards, and its 2 nearest Al (at first 2.30 Å away) move about 0.4 Å inwards. At a charge of −2, one Cu atom nearby moves 1.0 Å towards the site, and then has 1 Cu at 2.38 Å, 2 Al at 2.50 to 2.60 Å and 1 Te at 2.75 Å, while one other Cu atom moves 1.0 Å towards the site.", "These energies put the crystal 33 meV per atom above its competing phases of other formulas, so it is taken as level with them, which narrows the chemical potentials' range or fixes them.", "At a charge of −1 the defect can capture a hole from the valence-band top, which frees 1.40 eV. The atoms then move, by 3.4 amu^½ Å in mass-weighted distance, and give 0.16 eV to phonons, so the emission peaks at 1.25 eV. Of that relaxation, 0.03 eV is the correction for the cell's size, mostly for the ions' polarisation beyond it. The motion and its forces are only those within the cell. By the forces that set off that motion, the phonons' mean energy is 20 meV, and so the Huang–Rhys factor is 7.6. That makes the band 0.13 eV wide at half its height in the cold, and 0.22 eV at 300 K. The two states' parabolas cross 2.5 eV up, which is the classical barrier to capture without light. Any error in HSE06's gap passes into these energies. Stiff modes rule the phonons' mean energy, so the Huang–Rhys factor is a lower bound. In our tests in GaN, this method's emission peaks were 0.15 to 0.9 eV too low.", "That near the conduction-band bottom, and at so high a charge, (−1/−2) may not lie in the gap at all, given the error of the correction for the cell's size.", "With the Fermi level at the valence-band top, the formation energy is 10.81 eV at a charge of −4. By these runs that charge is never stable, and in a larger cell the defect may not keep it.", "At a charge of −3, where it isn't stable, the last carriers may be the band's own, which only so small a cell holds near the defect. The size correction reaches 1.9 eV, so the energy at a charge of −3 is less sure. Only the nearest neighbours are listed, so longer bonds may be left out."]}, "run_times": {"this_property": ["Our DFT code, r²SCAN single point, 2 runs (8 atoms): 8 s (48 k-points) and 55 s (200 k-points) on 4 vCPUs.", "Our DFT code, r²SCAN single point with band energies, 3 runs (8 atoms): from 7 s (48 k-points, bands at 20 k-points) to 31 s (48 k-points, bands at 106 k-points) on 4 vCPUs, summing to 51 s.", "Our DFT code, HSE06 single point with band energies (8 atoms, 75 k-points, bands at 3 k-points): 91 s on 16 vCPUs (AMD EPYC).", "Our DFT code, r²SCAN DFPT Γ-point phonons, permittivity and Born charges with their ground state (8 atoms, 128 k-points, further k-points of its own for the field's response): 1.9 min on 16 vCPUs (AMD EPYC).", "pydefect, finite-size charge corrections, 24 runs: 2 to 3 s each on 4 vCPUs (AMD EPYC), summing to 61 s.", "Its runs, timed or not, include those on the perfect crystal, and any on an element, but not those behind its hull of competing phases."]}}